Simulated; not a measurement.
{"formula": "Ag6SeCl12", "space_group": "R-3", "property": "band gap", "method": {"name": "HSE06, without phonons or spin–orbit coupling", "program": "dft", "known_error": "In our tests HSE06 closed several narrow gaps, of up to 0.3 eV, and an optical one of 0.75 eV. A zero can also be false where the real crystal has a lower symmetry."}, "notes": ["The calculation keeps the crystal's symmetry, so it could miss a gap that needs orbitals or charges to order, or atoms to pair."], "caution": "The crystal's structure or ground state is in some doubt; see the notes after the results.", "structure": {"cell": {"a": 11.337, "c": 11.802}, "sites": [["Ag", "18f", 0.017, 0.2556, 0.6401], ["Se", "3a", 0, 0, 0], ["Cl", "18f", -0.0097, 0.8222, 0.1209], ["Cl", "18f", 0.0066, 0.195, 0.3815]], "relaxed_in": "r²SCAN+rVV10", "starting_structure": "a calculated one from the Alexandria database"}, "values": {"band_gap_eV": 0.0}, "ground_state": {"method": "r²SCAN+rVV10", "program": "dft", "energy_above_hull_meV_per_atom": 40, "band_gap_eV": 0.0, "magnetic_order": "none"}, "notes_on_the_results": {"notes": ["The bands touch, cross or nearly do, so any gap is under 0.05 eV.", "The band edges aren't followed once the gap has closed, so how far the bands overlap or have crossed is unknown.", "The remaining notes are on the crystal's structure and ground state.", "The crystal's strongest bonds, judged by their lengths, formed layers before its relaxation, and now form a three-dimensional network.", "The ground state's Fermi level lies about 0.2 eV below a gap of about 1.7 eV, with 2 holes between them for every 19 atoms.", "In our runs, under 1% of the halogen-rich crystals that began from a measured structure were metals without moments. So the real crystal may distort, split its valences or take moments, and have a gap, though HSE06 seldom opened one in such a metal's own structure."]}, "run_times": {"this_property": ["HSE06 single point with band energies (19 atoms, 54 k-points, bands at 5 k-points): 1.7 min on 16 vCPUs (Intel Xeon).", "HSE06 single point (19 atoms, 54 k-points): 60 s on 16 vCPUs (Intel Xeon).", "Together these used 43 vCPU-minutes."]}}